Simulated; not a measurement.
{"formula": "Sr3Ti2O7", "space_group": "I4/mmm", "property": "point defect", "of": {"defect": "Cl on O's site", "site": ["O", "4e", 0, 0, 0.3064]}, "method": {"name": "HSE06 supercell at one k-point, with the atoms relaxed from where r²SCAN left them after a search in PBEsol, and corrected for its size, with r²SCAN's changes of energy in a larger supercell of 240 atoms", "program": "VASP 6.6.1, with our DFT code for the band gap and the permittivities, and pydefect 0.10.1 for the correction", "known_error": "Twenty donors' levels were 0.13 eV from measured ones on average, but the eight deeper than 0.1 eV were 0.3 off and the worst 1.2; those tests had no larger supercell and no relaxation in the hybrid."}, "notes": ["Only the nearest neighbours are listed, so longer bonds may be left out. An element's sites are numbered in the order in which the structure lists them.", "A shallow level's depth isn't the hybrid's own, since the model takes its mass and permittivity from the study in r²SCAN. In such a compound of Ti, HSE06's gap may be too wide as well as too narrow, and the levels' depths err with it.", "The remaining notes are on the crystal's structure and ground state.", "The gap in r²SCAN is typically 20 to 30% too narrow, by our tests."], "caution": "Some of these results are doubtful; see the notes after them.", "values": {"host_band_gap_eV": 3.46, "stable_charges": [1, 0], "transition_levels": [{"charges": "+1/0", "above_valence_band_eV": 3.46, "below_conduction_band_eV": 0.0, "kind": "shallow donor"}]}, "structure": {"cell": {"a": 3.902, "c": 20.343}, "sites": [["Sr", "2a", 0, 0, 0], ["Sr", "4e", 0, 0, 0.1843], ["Ti", "4e", 0, 0, 0.4024], ["O", "2b", 0, 0, 0.5], ["O", "4e", 0, 0, 0.3064], ["O", "8g", 0, 0.5, 0.0961]], "relaxed_in": "r²SCAN", "starting_structure": "a measured one from the Crystallography Open Database"}, "ground_state": {"method": "r²SCAN", "program": "our DFT code", "energy_above_hull_meV_per_atom": 0, "magnetic_order": "none"}, "notes_on_the_results": {"notes": ["Charges from +1 to −1 were calculated, in a supercell of 108 atoms whose images lie 11.7 Å apart. There, at one mean-value k-point, away from Γ, VASP relaxed 24 defect structures with PBEsol, and then, with r²SCAN, the best at each charge that the defect held. A relaxation stops, often at its first step in the second functional, once it is predicted to gain under 4 meV more in the first or 8 meV in the second, and that gain is counted. One that runs out of steps may have up to 50 meV left. The size correction (after Kumagai and Oba) uses a static permittivity of 28 to 183 by axis. Each of three sites of O had its own search through the charges. The numbers here are for the site O2, on which the defect costs least in r²SCAN, to within 0.05 eV, at a charge of +1.", "VASP then relaxed the perfect cell and two of the defect's structures in HSE06, on the same lattice. The perfect cell's atoms moved by up to 0.01 Å, which gained 0.03 eV, and the defect's structures were given the same moves beforehand. The valence-band top is the perfect cell's highest level, moved by r²SCAN's step from its k-point to the true top. The gap of 3.46 eV is HSE06's by our DFT code on r²SCAN's structure, plus the 0.02 eV by which relaxing widened it at the cell's k-point.", "With r²SCAN, VASP also relaxed the states that are stable or nearly so in a larger supercell, of 240 atoms whose images lie 15.3 Å apart, and corrected them likewise. That changed their energies by −0.03 eV at +1. HSE06 wasn't run in that cell, and its energies at those charges are given the same changes.", "As the Fermi level rises through the gap, the defect's charge goes from +1 to 0. (+1/0) is shallow: no deeper state of its electron was found, and a hydrogen-like model with a calculated band mass of 0.66 free-electron masses binds it by under 0.01 eV. No negative state was found to be stable in the gap.", "Counting from the valence-band top, the study from r²SCAN's energies, in HSE06's gap of 3.44 eV on r²SCAN's structure, has (+1/0) shallow, under 0.01 eV from the conduction-band bottom by a hydrogen-like model.", "At a charge of +1, it has 1 Ti at 2.50 Å, 5 Sr at 2.59 to 2.92 Å and 4 O at 2.96 Å, where O had 1 Ti at 1.94 Å, 5 Sr at 2.50 to 2.77 Å and 4 O at 2.77 Å, and lies 0.3 Å off the site.", "In HSE06 some of the charge is in a band at a charge of 0, so that state is left out.", "The defect's own relaxation in HSE06 gained 0.02 eV at +1.", "At a charge of −1 the extra electrons spread widely from each of the search's usual starting structures that settled in PBEsol, whose conduction band lies too low. So two distorted starting structures were relaxed again at a k-point where that band lies 0.58 eV higher. None gave a settled structure with those electrons localised in the gap. A DX centre isn't ruled out.", "The levels on the other sites are only for information, and are from r²SCAN's energies in the first supercell, counted from HSE06's valence-band top. On O1 it costs 0.96 eV more in mid-gap, and has (+1/0) shallow, under 0.01 eV from the conduction-band bottom by a hydrogen-like model. On O3 it costs 2.33 eV more in mid-gap, and has (+1/0) shallow, under 0.01 eV from the conduction-band bottom by a hydrogen-like model.", "These further numbers aren't settled. A state at a charge of 0 isn't counted, since some of the charge is in a band. If it is counted, then by HSE06's own states, at +1 and 0, (+1/0) lies 0.02 eV inside the conduction band. The energy of so spread an electron depends on the cell. At its one k-point, the perfect crystal's lowest empty level lies 0.17 eV above the conduction-band bottom, and the electron gains up to 0.09 eV by exchange with itself."]}, "run_times": {"this_property": ["Our DFT code, r²SCAN single point (12 atoms, 64 k-points): 7 s on 4 vCPUs (AMD EPYC).", "Our DFT code, HSE06 single point with band energies (12 atoms, 64 k-points, bands at 4 k-points): 12 min on 16 vCPUs (AMD EPYC).", "Our DFT code, r²SCAN single point with band energies (12 atoms, 144 k-points, bands at 4 k-points): 9 s on 4 vCPUs (AMD EPYC).", "Our DFT code, r²SCAN DFPT Γ-point phonons, permittivity and Born charges with their ground state (12 atoms, 100 k-points, further k-points of its own for the field's response): 16 s on 16 vCPUs (AMD EPYC).", "pydefect, finite-size charge corrections, 26 runs: 2 to 4 s each on 4 vCPUs, summing to 68 s.", "Its runs, timed or not, include those on the perfect crystal, and the semilocal search for the defect's structures."]}}